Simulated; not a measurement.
{"formula": "BaSrZn", "space_group": "I4mm", "property": "surface energy and work function", "of": {"face": "(0 0 1)", "terminations": ["Ba, with Zn at 2.01 Å beneath it as cut", "Sr, with Zn at 1.78 Å beneath it as cut"]}, "method": {"name": "r²SCAN on a slab", "program": "dft", "known_error": "In our r²SCAN tests on four faces of Fe and Ni, work functions were 0.25 to 1.0 eV too low, and Fe's mean surface energy matched measurement; other magnets' are untested."}, "notes": ["The slab was started in the crystal's magnetic order, and no other was tried at the face.", "The surface stress is rough: in our test on one face of a metal, it went from 0.8 to 1.9 N/m with the mesh and the thickness.", "Layers, chains or molecules can stay where the learned potential left them, with forces under the limit, so the outer atoms' moves are unsure.", "The cut breaks no bond between nearest neighbours.", "The slab's two sides differ, so its energy and stress are their means, and any pair of numbers is in the order of the terminations.", "The slab is bare and stoichiometric. A learned potential (PET-OMat) chose its cut and starting positions, from which r²SCAN relaxed it, with its middle held. A reconstruction may have been missed, and no other thickness was tried."], "caution": "The crystal's structure or ground state is in some doubt; see the notes after the results.", "values": {"mean_surface_energy_J_per_m2": 0.3, "cleavage_energy_meV_per_A2": 37.8, "work_function_eV": [2.57, 2.77], "mean_tensile_surface_stress_averaged_over_directions_N_per_m": 0.3, "outer_atoms_move_out_from_slab_middle_A": [{"Ba": -0.01}, {"Sr": 0.0}]}, "structure": {"cell": {"a": 4.053, "c": 14.875}, "sites": [["Ba", "2a", 0, 0, 0], ["Sr", "2a", 0, 0, 0.2548], ["Zn", "2a", 0, 0, 0.6352]], "relaxed_in": "r²SCAN", "starting_structure": "a calculated one from the Open Quantum Materials Database", "slab": {"atoms": 6, "thickness_A": 14.9, "surface_cell": {"a": 4.05, "b": 4.05, "gamma": 90.0}}}, "ground_state": {"method": "r²SCAN", "program": "dft", "energy_above_hull_meV_per_atom": 4, "magnetic_order": "ferromagnetic", "kind_of_order_is_decided_in_this_method": false}, "notes_on_the_results": {"notes": ["The remaining notes are on the crystal's structure and ground state.", "The magnetic order is undecided, since no order with opposed spins was tried. DFT often gives a metal weak moments that the real one lacks, so this one's may not be real."]}, "run_times": {"this_property": ["The learned potential PET-OMat, first guess at the structure, which DFT may not use (3 atoms): 10 s on 4 vCPUs (AMD EPYC).", "The learned potential PET-OMat, screening and relaxations of candidate slabs, 3 runs (at most 96 atoms): from 26 s (1 face) to 74 s (12 faces) on 16 vCPUs, summing to 2.2 min.", "r²SCAN relaxation in a fixed cell, 5 runs (spin-polarised, cell with vacuum): from 14 s (6 atoms, 81 k-points, 3 steps) to 20 min (24 atoms, 18 k-points, 5 steps) on 16 vCPUs, summing to 29 min.", "r²SCAN single point, 4 runs (spin-polarised): from 4.1 min (6 atoms, 196 k-points, cell with vacuum) to 18 min (3 atoms, 1,666 k-points) on 4 vCPUs (Intel Xeon), summing to 48 min.", "r²SCAN single point, 6 runs (spin-polarised): from 57 s (6 atoms, 882 k-points) to 19 min (24 atoms, 42 k-points, cell with vacuum) on 16 vCPUs, summing to 42 min.", "Together these used 23 vCPU-hours.", "These runs were for 5 cuts of its faces together."]}}